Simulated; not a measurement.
{"formula": "Ni6Zn2Ge", "space_group": "P-62m", "property": "orbital make-up of the electronic states", "method": {"name": "r²SCAN, with Löwdin's projections of the states", "program": "our DFT code", "known_error": "In our tests on 61 crystals, our DFT code and VASP agreed within 0.05 eV on a centre and 1 point on a share nine times in ten, but another choice of orbitals often changes a share by 10 to 60% of itself, and typically moves a centre by 0.1 eV, or by 0.3 for an early metal's d and 0.7 for a metal's p."}, "notes": ["Our DFT code projects the states on free atoms' orbitals, made orthogonal by Löwdin's method, and our own script averages over energy, so counts and shares are approximate.", "A shell's centre is the mean energy of the middle 80% of its filled states, over all its element's atoms, and its marks are the means around their 10% and 90% points. Its count includes its share of the bonds, so a formally empty shell has one too.", "In our tests against measurement (in arXiv:1505.05245 and arXiv:2007.11150), r²SCAN put the d states of Zn and Cd 1.6 to 3.2 eV too high.", "Energies are from the Fermi level, and states are counted down to −12 eV, or −17 for Zn 3d, Ge 4s and Ge 4p. A shell may have gaps between its marks, so its centre is a mean and needn't be a level. Weight in a distant band can pull a mark far out, and the centre too.", "Densities of states are of both spins, and are converged to about 5%, except beside narrow peaks and in dips. Those at the Fermi level are averaged over about 0.1 eV, so beside a steep edge they take in its tail.", "The rest of the states lies in shells that aren't named, such as most elements' outer s, or in no orbital, as between the atoms. Most metals' empty p shells aren't projected on, so their neighbours' counts and shares take in part of that weight."], "values": {"filled_shells": {"Ni 3d": {"electrons_per_atom": 9.0, "centre_eV": -1.7, "lower_mark_eV": -3.4, "upper_mark_eV": -0.5}, "Zn 3d": {"electrons_per_atom": 10.0, "centre_eV": -7.29, "lower_mark_eV": -7.6, "upper_mark_eV": -6.6}, "Ge 4s": {"electrons_per_atom": 1.4, "centre_eV": -10.03, "lower_mark_eV": -12.6, "upper_mark_eV": -4.1}, "Ge 4p": {"electrons_per_atom": 3.1, "centre_eV": -5.02, "lower_mark_eV": -8.9, "upper_mark_eV": -1.8}}, "states_at_the_fermi_level_per_eV_per_atom": 0.71, "mean_states_per_eV_per_atom_in_ranges_from_the_fermi_level": {"−1.5 to 0 eV": 1.86, "−0.3 to 0 eV": 0.8, "0 to 0.3 eV": 0.62, "0 to 1.5 eV": 0.4}, "shares_at_the_fermi_level_percent": {"Ni 3d": 80, "Ge 4p": 4, "Ge 4s": 2, "the rest": 14}, "states_at_the_fermi_level_per_eV_per_atom_of_its_element": {"Ni 3d": 0.85, "Zn 3d": 0.016, "Ge 4s": 0.1, "Ge 4p": 0.26}}, "structure": {"cell": {"a": 6.768, "c": 2.577}, "sites": [["Ni", "3f", 0.2948, 0, 0], ["Ni", "3g", 0.6332, 0, 0.5], ["Zn", "2c", "1/3", "2/3", 0], ["Ge", "1b", 0, 0, 0.5]], "relaxed_in": "r²SCAN", "starting_structure": "a calculated one from the Alexandria database"}, "ground_state": {"method": "r²SCAN", "program": "our DFT code", "energy_above_hull_meV_per_atom": 100, "magnetic_order": "none"}, "notes_on_the_results": {"notes": ["Within 1.5 eV of the Fermi level the density of states, per eV and atom and averaged over about 0.1 eV, is highest (3.34) at −0.70 eV. It stays above half of that from −0.93 to −0.38 eV. Within 1.5 eV of the Fermi level it is lowest (0.26) at the upper end of that range."]}, "run_times": {"this_property": ["Our DFT code, r²SCAN single point with density of states (9 atoms, 504 k-points, 3,025-point k-mesh for the density of states): 2.0 min on 4 vCPUs (Intel Xeon)."]}}